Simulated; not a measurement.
{"formula": "Ba2RuO2Se2", "space_group": "C2/m", "property": "surface energy and band edges", "of": {"face": "(1 1 1)", "termination": "O, with Se at 0.16 Å beneath it as cut"}, "method": {"name": "r²SCAN on a slab, with HSE06 for the band edges that are marked so", "program": "dft", "known_error": "Magnets with a gap are untested, and on ten faces of other crystals ionisation energies were on average 0.8 eV too low in r²SCAN and 0.4 eV off in HSE06, and up to 1.7 and 1.1 too low."}, "notes": ["The slab was started in the crystal's magnetic order, and no other was tried at the face.", "The band edges are the crystal's own, and leave out the face's states in the gap.", "The moments are sizes, for each element's outermost atoms, however deep those lie. Each is within a sphere whose radius is about 0.4 of its atom's shortest bond, so a change in that bond at the face changes the value by that alone.", "The cut breaks 7.7 Ba–Se (3.52 to 3.53 Å), 3.9 Ba–O (2.55 Å) and 3.9 Ru–Se (2.64 Å) bonds per nm², for the two new faces together.", "The slab's atoms weren't shaken in DFT, so any distortion that orders the orbitals at the face may have been missed. In our tests with a U on six faces whose ions have a choice of orbitals, shaking lowered two surface energies, by 12 and 23%.", "The slab is bare and stoichiometric. A learned potential (PET-OMat) chose its cut and starting positions, from which r²SCAN relaxed it, with its middle held. A reconstruction may have been missed.", "The remaining notes are on the crystal's structure and ground state.", "r²SCAN can choose the wrong magnetic order, or give one to a crystal that really has none."], "caution": "The crystal's structure or ground state is in some doubt; see the notes after the results.", "structure": {"cell": {"a": 12.358, "b": 4.033, "c": 7.229, "beta": 120.27}, "sites": [["Ba", "4i", 0.19, 0, 0.727], ["Ru", "2a", 0, 0, 0], ["O", "4i", 0.1737, 0, 0.0769], ["Se", "4i", 0.46, 0, 0.7372]], "relaxed_in": "r²SCAN", "starting_structure": "a calculated one from the Alexandria database", "slab": {"atoms": 42, "thickness_A": 18.0, "surface_cell": {"a": 6.5, "b": 8.28, "gamma": 105.5}}}, "values": {"surface_energy_J_per_m2": 0.49, "ionisation_energy_eV": 4.13, "electron_affinity_eV": 3.04, "ionisation_energy_hse06_eV": 4.59, "electron_affinity_hse06_eV": 2.87, "gap_at_face_eV": 0.94, "filled_surface_states_above_valence_top_eV": 0.15, "tensile_surface_stress_averaged_over_directions_N_per_m": 0.6, "outer_atoms_move_out_from_slab_middle_A": {"O": -0.06}, "moment_within_spheres_of_topmost_atoms_μB": {"Ru": 1.03}, "their_moment_within_spheres_in_the_crystal_μB": {"Ru": 1.11}}, "ground_state": {"method": "r²SCAN", "program": "dft", "energy_above_hull_meV_per_atom": 57, "magnetic_order": "antiferromagnetic"}, "notes_on_the_results": {"notes": ["The remaining notes are on the crystal's structure and ground state.", "Without a U, the gap in r²SCAN of a compound with moments on an open d shell can be several times too narrow.", "The ground state leaves out spin–orbit coupling, which is strong on Ru, and can change or remove the moments, and with them the order and any gap."]}, "run_times": {"this_property": ["The learned potential PET-OMat, first guess at the structure, which DFT may not use (14 atoms): 13 s on 4 vCPUs (Intel Xeon).", "The learned potential PET-OMat, screening and relaxations of candidate slabs, 3 runs (at most 96 atoms): from 31 s (1 face) to 3.2 min (13 faces) on 16 vCPUs, summing to 4.3 min.", "r²SCAN relaxation in a fixed cell, 6 runs (spin-polarised, cell with vacuum): from 21 s (28 atoms, 6 k-points, 5 steps) to 3.5 min (42 atoms, 12 k-points, 5 steps) on 16 vCPUs, summing to 6.2 min.", "r²SCAN single point, 12 runs (spin-polarised): from 10 s (14 atoms, 45 k-points) to 2.5 min (42 atoms, 20 k-points, cell with vacuum) on 16 vCPUs (Intel Xeon), summing to 7.9 min.", "r²SCAN single point with band energies, 4 runs (spin-polarised): from 12 s (14 atoms, 36 k-points, bands at 1 k-point) to 4.5 min (42 atoms, 20 k-points, bands at 20 k-points, cell with vacuum) on 16 vCPUs (Intel Xeon), summing to 8.0 min.", "HSE06 single point with band energies (14 atoms, 36 k-points, bands at 5 k-points, spin-polarised): 63 s on 16 vCPUs (Intel Xeon).", "HSE06 single point with band energies (14 atoms, 36 k-points, bands at 1 k-point, spin-polarised): 48 s on 16 vCPUs (AMD EPYC).", "HSE06 single point, 3 runs (28 atoms, spin-polarised, cell with vacuum): from 1.8 min (4 k-points) to 3.3 min (6 k-points) on 16 vCPUs (Intel Xeon), summing to 7.1 min.", "Together these used 9.5 vCPU-hours.", "These runs were for 3 cuts of its faces together."]}}